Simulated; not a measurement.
{"formula": "Ba2GaSe4", "space_group": "P2_1/c", "property": "relaxed structure and ground state", "method": {"name": "LDA", "program": "dft", "in_general": "The crystal is relaxed with density functional theory in a plane-wave PAW code, using LDA, the local density approximation, with spin. DFT starts from a learned potential's guess (PET-MAD or PET-OMat) where that lies near the starting structure, and from the starting structure too where the guess goes far. A few collinear magnetic orders are tried wherever a moment survives, and the relaxation keeps the starting symmetry unless such an order lowers it. All this is at 0 K, for perfectly ordered crystals, without zero-point energy, spin–orbit coupling, a Hubbard U or long-range dispersion forces.", "caveats": ["Its PAW files were made for PBE, and in tests two programs' LDA formation energies typically differed by 0.01 eV per atom, and by 0.02 in oxides."]}, "values": {"volume_Å3_per_atom": 28.55, "density_g_per_cm3": 5.49, "formation_energy_eV_per_atom": -1.459, "band_gap_eV": 0.91, "least_direct_gap_eV": 0.91, "magnetic_order": "none"}, "structure": {"cell": {"a": 12.976, "b": 6.326, "c": 20.104, "beta": 104.37}, "sites": [["Ba", "4e", 0.0248, 0.233, 0.1876], ["Ba", "4e", 0.1192, 0.2379, 0.4617], ["Ba", "4e", 0.3522, 0.7433, 0.4503], ["Ba", "4e", 0.3924, 0.2355, 0.2838], ["Ga", "4e", 0.1956, 0.6794, 0.6009], ["Ga", "4e", 0.387, 0.1736, 0.5978], ["Se", "4e", 0.0792, 0.728, 0.168], ["Se", "4e", 0.1074, 0.736, 0.4815], ["Se", "4e", 0.1868, 0.0476, 0.3249], ["Se", "4e", 0.1879, 0.0759, 0.8243], ["Se", "4e", 0.2276, 0.1961, 0.1266], ["Se", "4e", 0.3745, 0.7019, 0.1162], ["Se", "4e", 0.3845, 0.2454, 0.4826], ["Se", "4e", 0.4546, 0.7357, 0.3201]], "relaxed_in": "LDA", "starting_structure": "a calculated one from the Materials Project", "before_relaxation": {"space_group": "P2_1/c", "cell": {"a": 13.436, "b": 6.541, "c": 21.035, "beta": 104.29}, "sites": [["Ba", "4e", 0.0275, 0.2315, 0.1876], ["Ba", "4e", 0.1184, 0.2372, 0.462], ["Ba", "4e", 0.3542, 0.7432, 0.4515], ["Ba", "4e", 0.3932, 0.235, 0.2838], ["Ga", "4e", 0.1965, 0.6831, 0.5998], ["Ga", "4e", 0.3849, 0.1769, 0.5982], ["Se", "4e", 0.0793, 0.7272, 0.1644], ["Se", "4e", 0.1108, 0.735, 0.4827], ["Se", "4e", 0.1867, 0.0503, 0.3258], ["Se", "4e", 0.1879, 0.0802, 0.8251], ["Se", "4e", 0.2286, 0.1868, 0.1258], ["Se", "4e", 0.3726, 0.693, 0.1157], ["Se", "4e", 0.3837, 0.2453, 0.4857], ["Se", "4e", 0.4579, 0.7362, 0.3218]]}}, "notes_on_the_results": {"notes": ["Relaxed Ba₂GaSe₄: space group P2_1/c, 56 atoms in the primitive cell, 28.55 Å³ per atom, 5.49 g/cm³", "Neighbours: Ba1 has 9 Se at 3.18 to 3.49 Å. Ba2 has 8 Se at 3.18 to 3.41 Å. Ba3 has 8 Se at 3.22 to 3.52 Å [BaSe₈ triangular dodecahedron]. Ba4 has 8 Se (7 at 3.19 to 3.36 and 1 at 4.02 Å) and 1 Ga at 3.77 Å [1 more Se at 4.44 Å]. Ga1 and Ga2 have 4 Se at 2.34 to 2.44 Å [GaSe₄ tetrahedron, angles 100 to 126°]. Se1 and Se8 have 1 Ga at 2.34 to 2.37 Å and 4 Ba at 3.18 to 3.49 Å. Se2 has 1 Ga at 2.42 Å and 5 Ba at 3.18 to 3.41 Å. Se3 and Se4 have 1 Se at 2.38 Å and 5 Ba at 3.19 to 3.52 Å. Se5 has 2 Ga at 2.43 and 2.44 Å (113° apart) and 3 Ba (1 at 3.18, 1 at 3.29 and 1 at 3.36 Å). Se6 has 2 Ga at 2.38 and 2.42 Å (113° apart) and 2 Ba at 3.20 and 3.29 Å. Se7 has 1 Ga at 2.35 Å and 5 Ba (4 at 3.22 to 3.36 and 1 at 4.02 Å).", "Formation energy: −1.459 eV per atom, from bcc Ba (space group Im-3m), α-Ga (space group Cmce) and trigonal Se (space group P3_121).", "Magnetism: no moments survive from a start with parallel spins.", "Band gap (LDA): 0.91 eV, direct, at the zone-boundary point k = (0, 0.5, 0). The valence bands are as high at a point near k = (0.5, 0.44, 0), to within 0.01 eV. Here k is in the reciprocal axes of the conventional cell."]}, "run_times": {"this_calculation": ["The learned potential PET-MAD, first guess at the structure, which DFT may not use (56 atoms): 14 s on 4 vCPUs (AMD EPYC).", "LDA single point, 2 runs (56 atoms): 23 s (24 k-points) and 2.4 min (8 k-points, spin-polarised) on 16 vCPUs.", "LDA relaxation (56 atoms, 12 k-points, 6 steps): 32 s on 16 vCPUs (AMD EPYC).", "LDA single point with band energies, 3 runs (56 atoms, 18 k-points): from 35 s (bands at 9 k-points) to 2.8 min (bands at 44 k-points) on 16 vCPUs (Intel Xeon), summing to 4.3 min.", "Together these used 2.0 vCPU-hours."]}}